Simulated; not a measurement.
{"formula": "Bi2O3", "space_group": "P6_3mc", "property": "Pockels effect", "method": {"name": "r²SCAN perturbation theory for χ⁽²⁾, the Raman tensors, the Born charges and the vibrations at Γ, in a clamped cell at 0 K and at low optical frequency", "program": "The DFT code, with our own scripts for combining those by Veithen, Gonze and Ghosez's formula", "known_error": "In our tests of χ⁽²⁾, from which the electrons' part follows, on 17 crystals with gaps over 1.5 eV in r²SCAN, a main entry was typically 15% from the one measured with infrared light and at worst 3 times it, in NaNO₂, and small entries were far rougher."}, "notes": ["The electrons' response keeps r²SCAN's own gap, which is about 2.0 eV on its k-mesh, though a mesh can miss the band edges. The electrons' part of r doesn't rest on the vibrations, and is given for its own best directions.", "Where a cation has a lone pair, as Pb, Bi and Sn can, r²SCAN can greatly overstate the polar distortion, as it did in PbTiO₃ and Sn₂P₂S₆.", "The tests that give the known error had no compound of Bi.", "The values leave out spin–orbit coupling.", "The remaining notes are on the crystal's structure and ground state.", "A real form can lie above another if it is made at high pressure or temperature. DFT can also misrank two forms, as r²SCAN puts rutile above anatase, and hcp Co above bcc.", "The gap in r²SCAN is typically 20 to 30% too narrow, by our tests.", "With spin–orbit coupling a gap in r²SCAN is usually too narrow, so it needn't be nearer the real one than the gap without."], "values": {"largest_r_pm_per_V": null, "largest_n3r_pm_per_V": null, "largest_n3r_over_the_permittivity_along_the_field_pm_per_V": null, "largest_electrons_part_pm_per_V": 2.5, "refractive_indices_for_light_polarised": {"across c": 2.671, "along c": 2.65}}, "measured": ["Measured on Bi2O3 (cubic): refractive index 2.42 (at 589 nm).", "Measured on Bi2O3 (α, P21/c): refractive index 2.43 (at 589 nm).", "Measured on Bi2O3 (monoclinic, P21/c): refractive index 2.45 (at 589 nm, only one index listed).", "Measured on Bi2O3 (P21/c): refractive index 2.45 (at 589 nm).", "Measured on Bi2O3 (P21/c): refractive index 2.48 (at 580 nm)."], "structure": {"cell": {"a": 7.692, "c": 5.952}, "sites": [["Bi", "2b", "1/3", "2/3", 0], ["Bi", "6c", 0.1748, 0.8252, 0.504], ["O", "6c", 0.1267, 0.8733, 0.1125], ["O", "6c", 0.4608, 0.5392, 0.7832]], "relaxed_in": "r²SCAN", "starting_structure": "a calculated one from the Materials Project"}, "ground_state": {"method": "r²SCAN", "program": "dft", "energy_above_hull_meV_per_atom": 52, "magnetic_order": "none"}, "notes_on_the_results": {"notes": ["No r is given. A vibration at Γ is imaginary, at 79i cm⁻¹, so in r²SCAN the crystal would distort, unless zero-point motion or heat holds it. The ions' response is given only at a minimum. That vibration's kinetic energy is 64% Bi and 36% O. Moving the atoms along the vibration at 79i cm⁻¹ would lower the space group to P31c.", "The remaining notes are on the crystal's structure and ground state.", "The crystal lies 52 meV per atom above another structure of this formula, a measured one (COD 1526458) in space group P2_1/c."]}, "run_times": {"this_property": ["r²SCAN DFPT Raman tensors and χ⁽²⁾ with their ground state (20 atoms, 36 k-points, further k-points of its own for the field's response): 1.9 min on 16 vCPUs (AMD EPYC).", "r²SCAN DFPT Γ-point phonons, permittivity and Born charges with their ground state (20 atoms, 80 k-points, further k-points of its own for the field's response): 87 s on 16 vCPUs (AMD EPYC).", "Together these used 54 vCPU-minutes."]}}